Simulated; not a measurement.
{"formula": "NbPt7", "space_group": "C2/m", "property": "orbital make-up of the electronic states", "method": {"name": "r²SCAN, with Löwdin's projections of the states", "program": "our DFT code", "known_error": "In our tests on 61 crystals, our DFT code and VASP agreed within 0.05 eV on a centre and 1 point on a share nine times in ten, but another choice of orbitals often changes a share by 10 to 60% of itself, and typically moves a centre by 0.1 eV, or by 0.3 for an early metal's d and 0.7 for a metal's p."}, "notes": ["Our DFT code projects the states on free atoms' orbitals, made orthogonal by Löwdin's method, and our own script averages over energy, so counts and shares are approximate.", "A shell's centre is the mean energy of the middle 80% of its filled states, over all its element's atoms, and its marks are the means around their 10% and 90% points. Its count includes its share of the bonds, so a formally empty shell has one too.", "Energies are from the Fermi level, and states are counted down to −12 eV, or −17 for Nb 4d. A shell may have gaps between its marks, so its centre is a mean and needn't be a level. Weight in a distant band can pull a mark far out, and the centre too.", "Densities of states are of both spins, and are converged to about 5%, except beside narrow peaks and in dips. Those at the Fermi level are averaged over about 0.1 eV, so beside a steep edge they take in its tail.", "The rest of the states lies in shells that aren't named, such as most elements' outer s, or in no orbital, as between the atoms. Most metals' empty p shells aren't projected on, so their neighbours' counts and shares take in part of that weight.", "These states are calculated without spin–orbit coupling, which would split Pt 5d."], "structure": {"cell": {"a": 8.905, "b": 3.916, "c": 7.956, "beta": 116.86}, "sites": [["Nb", "2a", 0, 0, 0], ["Pt", "2c", 0, 0, 0.5], ["Pt", "4i", 0.2502, 0, 0.8758], ["Pt", "4i", 0.2532, 0, 0.374], ["Pt", "4i", 0.4974, 0, 0.7581]], "relaxed_in": "r²SCAN", "starting_structure": "a calculated one from the Alexandria database"}, "values": {"filled_shells": {"Nb 4d": {"electrons_per_atom": 4.0, "centre_eV": -3.66, "lower_mark_eV": -6.5, "upper_mark_eV": -0.9}, "Pt 5d": {"electrons_per_atom": 8.9, "centre_eV": -3.53, "lower_mark_eV": -6.1, "upper_mark_eV": -0.9}}, "states_at_the_fermi_level_per_eV_per_atom": 0.7, "mean_states_per_eV_per_atom_in_ranges_from_the_fermi_level": {"−1.5 to 0 eV": 1.07, "−0.3 to 0 eV": 0.76, "0 to 0.3 eV": 0.7, "0 to 1.5 eV": 0.57}, "shares_at_the_fermi_level_percent": {"Pt 5d": 83, "Nb 4d": 7, "the rest": 10}, "states_at_the_fermi_level_per_eV_per_atom_of_its_element": {"Nb 4d": 0.39, "Pt 5d": 0.66}}, "ground_state": {"method": "r²SCAN", "program": "our DFT code", "energy_above_hull_meV_per_atom": 32, "magnetic_order": "none"}, "notes_on_the_results": {"notes": ["Within 1.5 eV of the Fermi level the density of states, per eV and atom and averaged over about 0.1 eV, is highest (1.34) at −0.65 eV. Within 1.5 eV of the Fermi level it is lowest (0.41) at +1.05 eV."]}, "run_times": {"this_property": ["Our DFT code, r²SCAN single point with density of states (8 atoms, 10×10×10 k-mesh, 19×19×19 k-mesh for the density of states): 80 s on 16 vCPUs (AMD EPYC)."]}}